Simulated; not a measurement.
{"formula": "Zr6NiAs2", "space_group": "P-62m", "property": "surface energy and work function", "of": {"face": "(0 0 0 1)", "terminations": ["Zr3As2, with Zr3Ni at 1.81 Å beneath it as cut", "Zr3Ni, with Zr3As2 at 1.81 Å beneath it as cut"]}, "method": {"name": "r²SCAN on a slab", "program": "dft", "known_error": "In our r²SCAN tests, work functions were 0.2 eV too low on average and up to 0.7 (37 faces of 16 crystals), and five elements' mean surface energies within 21% of measurement; compounds' are untested."}, "notes": ["The slab has no spin, so any moment that Ni would take up at the face is left out.", "The surface stress is rough: in our test on one face of a metal, it went from 0.8 to 1.9 N/m with the mesh and the thickness.", "The cut breaks 31.0 Zr–Zr (3.12 to 3.63 Å), 12.4 Zr–As (2.89 Å) and 6.2 Zr–Ni (2.59 Å) bonds per nm², for the two new faces together.", "The slab's two sides differ, so its energy and stress are their means, and any pair of numbers is in the order of the terminations.", "The slab is bare and stoichiometric. A learned potential (PET-OMat) chose its cut and starting positions, from which r²SCAN relaxed it, with its middle held. A reconstruction may have been missed, and no other thickness was tried."], "values": {"mean_surface_energy_J_per_m2": 1.87, "work_function_eV": [3.42, 3.55], "mean_tensile_surface_stress_averaged_over_directions_N_per_m": 2.0, "outer_atoms_move_out_from_slab_middle_A": [{"Zr": -0.07, "As": -0.02}, {"Zr": -0.21, "Ni": -0.04}]}, "structure": {"cell": {"a": 7.477, "c": 3.626}, "sites": [["Zr", "3f", 0.4131, 0, 0], ["Zr", "3g", 0.7528, 0, 0.5], ["Ni", "1a", 0, 0, 0], ["As", "2d", "1/3", "2/3", 0.5]], "relaxed_in": "r²SCAN", "starting_structure": "a calculated one from the Alexandria database", "slab": {"atoms": 27, "thickness_A": 10.9, "surface_cell": {"a": 7.48, "b": 7.48, "gamma": 120.0}}}, "ground_state": {"method": "r²SCAN", "program": "dft", "energy_above_hull_meV_per_atom": 2, "magnetic_order": "none"}, "run_times": {"this_property": ["The learned potential PET-OMat, first guess at the structure, which DFT may not use (9 atoms): 7 s on 4 vCPUs (Intel Xeon).", "The learned potential PET-OMat, screening and relaxations of candidate slabs, 3 runs (at most 112 atoms): from 28 s (1 face) to 4.3 min (9 faces) on 16 vCPUs (AMD EPYC), summing to 5.6 min.", "r²SCAN relaxation in a fixed cell, 3 runs (cell with vacuum): from 19 s (27 atoms, 25 k-points, 6 steps) to 67 s (27 atoms, 30 k-points, 5 steps) on 16 vCPUs, summing to 1.9 min.", "r²SCAN single point, 3 runs (cell with vacuum): from 21 s (18 atoms, 120 k-points) to 1.7 min (27 atoms, 75 k-points) on 16 vCPUs, summing to 2.8 min.", "r²SCAN single point, 3 runs (9 atoms): from 52 s (1,152 k-points) to 3.3 min (1,350 k-points) on 4 vCPUs (Intel Xeon), summing to 7.4 min.", "Together these used 3.2 vCPU-hours.", "These runs were for 3 cuts of its faces together."]}}